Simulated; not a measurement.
{"formula": "Tl2VF6", "space_group": "C2/m", "property": "magnetic ground state among collinear orders", "method": {"name": "r²SCAN+U (U = 1 eV on V)", "program": "dft", "known_error": "On oxides and halides with a U in our tests, it told rightly whether a magnet has a net moment or is an antiferromagnet in 158 of 184, missed measured ordered moments by 0.3 μB on average, and gave an order to 10 of 11 that really have none. Its competing phases and elements may have used any of our builds. Put on one zero, their energies agreed within 0.13 meV per atom in nine of ten, but about one magnetic run in fifty ended in another state."}, "notes": ["The moments are spins alone, and a site's is that within a sphere whose radius is about 0.4 of its atom's shortest bond.", "The values with spin–orbit coupling rest on a further run, with no atom moved and the spins started along c. All the others leave it out.", "In our tests on five chlorides and bromides, the gap in r²SCAN with a U was up to 1.5 eV too narrow. We have tested no fluoride, whose gap may be several eV too narrow.", "A U can give moments to a compound with one d electron that really has none, as it does the metal SrVO₃, and VO₂, whose ions really pair."], "caution": "Some of these results are doubtful; see the notes after them.", "values": {"magnetic_order": "ferromagnetic", "kind_of_order_is_decided_in_this_method": false, "net_moment_μB_per_formula_unit": 1.0, "magnetisation_T": 0.081, "site_moments_μB": {"V": 0.78}, "with_spin_orbit": {"sizes_of_spin_moments_μB": {"V": 0.78}, "net_spin_moment_μB_per_formula_unit": 1.0}, "without_it_on_the_same_k_points": {"sizes_of_spin_moments_μB": {"V": 0.78}, "net_spin_moment_μB_per_formula_unit": 1.0}, "list_of_orders": [{"order": "spins opposed in none of the V–V pairs at 4.77 Å and half at 5.85 Å", "energy_meV_per_magnetic_atom": -0.1}, {"order": "parallel spins", "energy_meV_per_magnetic_atom": 0}, {"order": "spins opposed in none of the V–V pairs at 4.77 Å and all at 5.85 Å", "energy_meV_per_magnetic_atom": 0.0}, {"order": "spins opposed in all of the V–V pairs at 4.77 Å and half at 5.85 Å", "energy_meV_per_magnetic_atom": 0.1}]}, "structure": {"cell": {"a": 10.049, "b": 5.974, "c": 4.767, "beta": 90}, "sites": [["Tl", "4i", 0.3379, 0, 0.6977], ["V", "2a", 0, 0, 0], ["F", "4i", 0.1429, 0, 0.2314], ["F", "8j", 0.084, 0.2261, 0.7923]], "relaxed_in": "r²SCAN+U (U = 1 eV on V)", "starting_structure": "a calculated one from the Open Quantum Materials Database"}, "ground_state": {"method": "r²SCAN+U", "program": "dft", "energy_above_hull_meV_per_atom": 0}, "notes_on_the_results": {"notes": ["By their coarse meshes of k-points, the list's energies can be several meV off.", "The lowest orders that were compared lie within 1 meV per magnetic atom of each other, so in this method the crystal would order only below about 10 K, if at all, unless other pairs of spins couple more strongly.", "The magnetic order is undecided, since the lowest states are too close to rank with confidence. One of them has opposed spins and no net moment, and the values are for another.", "No state is clearly lower than this one, of those found from seven collinear starts. The list's distances and energies, per V, are from rougher runs with fewer k-points, on the structure relaxed from parallel spins. With the full k-points, and relaxed only where that promised a gain, the best other state lies 0.1 meV per V lower. That is so slight that parallel spins are shown by convention. The gap depends on the order: in r²SCAN+U and on the same k-points, another state, with opposed spins and no net moment, has a gap that is 0.10 eV wider. The list leaves out further states, from +0.2 up.", "The electrons with a U may settle in several states, and this is the lowest that a search found in this cell."]}}